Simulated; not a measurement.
{"formula": "KAm(NH2)4", "space_group": "C2/c", "property": "refractive index and optical absorption", "method": {"name": "r²SCAN by independent particles, moved to HSE06's gap, without excitons, local fields, phonons or spin–orbit coupling", "program": "dft", "known_error": "We have no test on magnets, and in our tests on 54 other crystals with direct gaps over 1.2 eV, it missed the refractive index measured below the gap by 3% on average."}, "notes": ["Spin–orbit coupling, which is left out, splits a partly filled f shell, and may change the gap and this spectrum markedly.", "The onsets share the error of HSE06's gap. We have no test on such magnets, and in our tests on four magnetic dioxides of actinides HSE06 missed the measured gap by 0.3 eV on average.", "Coordinates of k are in the reciprocal axes of the conventional cell.", "The remaining notes are on the crystal's structure and ground state.", "Nearly all the compounds of Am from which the hull is built are copies of like elements' compounds, so a missing competing phase is likelier than usual.", "A partly filled 5f shell has several states in r²SCAN, and a calculation can end in one that is up to 0.1 eV per atom above the lowest, with another gap and another ranking of the magnetic orders. In our tests against measurement, r²SCAN bound trivalent americium too weakly, by about 0.8 eV for each Am atom, and tetravalent by 0.4. So it can make americium divalent where it really isn't.", "The ground state's moments on americium are the spins alone, without the orbital moments that spin–orbit coupling brings. In trivalent americium, the usual kind, the orbital moment cancels the spin, so americium may really have no moment.", "r²SCAN puts the filled 5f levels of americium too high and the empty ones too low, so the real gap may be much wider than r²SCAN's.", "The ground state's two gaps alone don't show whether spin–orbit coupling has inverted the bands.", "With spin–orbit coupling a gap in r²SCAN is usually too narrow, unless the bands are inverted, so it needn't be nearer the real one than the gap without.", "r²SCAN can choose the wrong magnetic order, or give one to a crystal that really has none."], "caution": "Some of these results are doubtful; see the notes after them.", "structure": {"cell": {"a": 7.447, "b": 16.498, "c": 6.222, "beta": 121.92}, "sites": [["K", "4e", 0, 0.1922, 0.25], ["Am", "4e", 0, 0.433, 0.25], ["N", "8f", 0.2267, 0.4568, 0.7182], ["N", "8f", 0.2185, 0.3317, 0.2157], ["H", "8f", 0.1253, 0.0191, 0.1997], ["H", "8f", 0.1348, 0.1532, 0.7466], ["H", "8f", 0.1491, 0.3066, 0.039], ["H", "8f", 0.2321, 0.4203, 0.8545]], "relaxed_in": "r²SCAN", "starting_structure": "a guess, made by putting other elements into another crystal's structure, with its cell estimated from like compounds, by learned potentials and a fit to DFT's volumes"}, "values": {"refractive_index_at_long_wavelengths": 1.69, "electronic_permittivity": 2.87, "refractive_index_at_589_nm": 1.76, "refractive_index_at_589_nm_by_polarisation": {"nearly perpendicular to the bc plane": 1.66, "along b": 1.75, "at 10° from c": 1.86}, "birefringence_at_long_wavelengths": 0.111, "birefringence_at_589_nm": 0.197, "abbe_number": 7.0, "onset_of_direct_absorption_at_1_per_μm_eV": 2.78, "onset_above_band_gap_eV": 0.04, "onset_of_direct_absorption_at_10_per_μm_eV": 2.8, "direct_absorption_at_589_nm_per_μm": 0, "efficiency_of_an_ideal_solar_cell_0.5_μm_thick_by_direct_absorption_percent": 7.0}, "ground_state": {"method": "r²SCAN", "program": "dft", "energy_above_hull_meV_per_atom": 8, "magnetic_order": "ferromagnetic", "kind_of_order_is_decided_in_this_method": false}, "notes_on_the_results": {"notes": ["Every transition is moved up by 2.35 eV, which makes the least direct gap 2.78 eV, as in HSE06. The band gap in HSE06 is 2.74 eV, and without phonons nothing is absorbed between the two.", "The transition across r²SCAN's least direct gap, at the zone-boundary point k = (0, 1, 0), is weak: its Kane energy 2|p|²/m is 0.05 eV, as a mean over polarisations. No transition at that point up to 3.0 eV higher has a mean Kane energy of 1 eV. But absorption is strong just above that gap, so the transition across the least direct gap doesn't describe the edge.", "Some polarisation reaches 1 per μm at 2.78 eV, and each has done so by 3.87 eV. But they don't all reach it at once until 4.72 eV.", "Up to 10 eV, the mean ε₂, smoothed by 0.1 eV, has peaks of 1.2 at 2.9 eV, 0.49 at 5.0 eV, 1.7 at 5.8 eV and 1.8 at 8.3 eV.", "Sunlight (AM1.5G) offers 3.6 mA/cm² above the band gap of 2.74 eV, of which a film 500 nm thick on a mirror, with no reflection at its front, absorbs 3.1. With only the radiative loss of a perfect absorber with that gap, a film's efficiency would be 7.0%. That is as uncertain as the absorption near the edge.", "The shift exceeds the gap that it corrects, so the strength of the absorption near the edge is uncertain. Where that absorption is strong, the index is uncertain too, even at long wavelengths. In a magnet one shift for all transitions is crude, and those within an ion's own shell, which colour many such crystals, are missing. With Am, spin–orbit coupling could lower the edge by anything from almost nothing to about 1.2 eV, and no value from this spectrum is corrected for that. If p, d or f levels of Am form a band edge, spin–orbit coupling mixes them, which can brighten a weak or forbidden transition, though not one that parity forbids, and can shrink the spread between polarisations. r²SCAN misplaces the f levels of Am, so the transitions from or to them are unreliable.", "The remaining notes are on the crystal's structure and ground state.", "The magnetic order is undecided, since the lowest states are too close to rank with confidence.", "The gap depends on the order: in r²SCAN and on the same k-points, another state, with opposed spins and no net moment, has a gap that is 0.06 eV wider."]}, "run_times": {"this_property": ["HSE06 single point with band energies, 2 runs (28 atoms, 24 k-points, bands at 3 k-points, spin-polarised): 4.9 to 7.2 min each on 16 vCPUs (Intel Xeon).", "PBEsol+U single point, 2 runs (28 atoms, 12 k-points, spin-polarised): 11 to 37 s each on 4 vCPUs.", "PBEsol+U search for the lowest filling of the orbitals (28 atoms, 12 k-points, spin-polarised, light settings): 50 s on 4 vCPUs (AMD EPYC).", "r²SCAN single point with independent-particle optics, 2 runs (28 atoms, 144 k-points, spin-polarised): 37 s (1 k-point for the optics, 56 empty bands) and 11 min (99 empty bands, k·p interpolation between the k-points) on 16 vCPUs (Intel Xeon).", "Together these used 6.4 vCPU-hours."]}}